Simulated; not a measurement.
{"formula": "In(NH3)3Cl3", "space_group": "P-1", "property": "band gap", "method": {"name": "HSE06, without phonons or spin–orbit coupling, but for the values that name the coupling", "program": "dft", "known_error": "In our tests on crystals of molecules or rare-gas atoms, HSE06's gap was 2 to 4.6 eV narrower than our G₀W₀'s and 3.8 narrower than one measured band gap, though 0.3 above one edge of absorption."}, "notes": ["Coordinates of k are in the reciprocal axes of the conventional cell."], "values": {"band_gap_eV": 5.49, "gap_type": "indirect, but nearly direct", "valence_top_at": "zone-boundary point k = (0.5, 0, 0)", "conduction_bottom_at": "Γ", "least_direct_gap_eV": 5.51, "least_direct_gap_at": "Γ", "band_gap_with_spin_orbit_eV": 5.49}, "structure": {"cell": {"a": 5.766, "b": 6.765, "c": 9.569, "alpha": 86.48, "beta": 86.17, "gamma": 86}, "sites": [["In", "1a", 0, 0, 0], ["In", "1h", 0.5, 0.5, 0.5], ["N", "2i", 0.1872, 0.9929, 0.7837], ["N", "2i", 0.1898, 0.7101, 0.0686], ["N", "2i", 0.2553, 0.3029, 0.4177], ["H", "2i", 0.0855, 0.066, 0.7113], ["H", "2i", 0.0827, 0.6288, 0.1351], ["H", "2i", 0.0879, 0.3237, 0.4585], ["H", "2i", 0.2517, 0.3161, 0.3107], ["H", "2i", 0.219, 0.8499, 0.7553], ["H", "2i", 0.3361, 0.7284, 0.1189], ["H", "2i", 0.3053, 0.1575, 0.4413], ["H", "2i", 0.2405, 0.6252, -0.0139], ["H", "2i", 0.3424, 0.0567, 0.7789], ["Cl", "2i", 0.2622, 0.8077, 0.4122], ["Cl", "2i", 0.2601, 0.4974, 0.7327], ["Cl", "2i", 0.305, 0.2015, 0.0866]], "relaxed_in": "r²SCAN+rVV10", "starting_structure": "a measured one from the Crystallography Open Database"}, "ground_state": {"method": "r²SCAN+rVV10", "program": "dft", "energy_above_hull_meV_per_atom": 0, "band_gap_eV": 4.61, "magnetic_order": "none"}, "notes_on_the_results": {"notes": ["Spin–orbit coupling doesn't change the gap in r²SCAN on this structure, and so is taken not to change HSE06's."]}, "run_times": {"this_property": ["HSE06 single point with band energies (32 atoms, 18 k-points, bands at 7 k-points): 23 s on 16 vCPUs (AMD EPYC).", "r²SCAN single point (32 atoms, 24 k-points): 14 s on 4 vCPUs (AMD EPYC).", "r²SCAN single point (32 atoms, 112 k-points): 13 s on 16 vCPUs (AMD EPYC).", "r²SCAN single point with band energies, 2 runs (32 atoms, 24 k-points): 7 s (bands at 29 k-points) and 14 s (bands at 107 k-points) on 16 vCPUs (AMD EPYC).", "r²SCAN+SOC single point with band energies (32 atoms, 24 k-points, with a search for the band edges over many further k-points): 18 s on 16 vCPUs (AMD EPYC).", "Together these used 21 vCPU-minutes.", "Of these, the runs added for a study of the band edges with spin–orbit coupling (methods run: r²SCAN, r²SCAN+SOC) used 15 vCPU-minutes.", "A calculation may also rest on runs that weren't added for it."]}}